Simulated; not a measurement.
{"formula": "CaMgIr", "space_group": "P-62m", "property": "plasma frequency and Fermi velocity", "method": {"name": "r²SCAN", "program": "The DFT code and BoltzTraP2 26.3.1", "known_error": "In our tests on 28 metals, its plasma frequencies missed the measured ones by 13% in the median and were mostly too high, most of all in the magnets Fe and FeSn, at 1.7 and 2.6 times the measured."}, "notes": ["BoltzTraP2 interpolated the bands from 252 irreducible k-points. The sums over the Fermi surface are at 300 K, without spin–orbit coupling. The plasma frequency is Drude's, unscreened. All electrons are taken to have one mean free path λ, which isn't calculated. Correlations that make electrons heavier are left out."], "values": {"plasma_frequency_eV": 3.09, "rms_fermi_velocity_1e5_m_per_s": 4.12, "resistivity_times_mean_free_path_1e-16_ohm_m2": 22.7, "lowest_plasma_frequency_eV": 2.98, "highest_plasma_frequency_eV": 3.28, "resistivity_times_mean_free_path_along_best_axis_1e-16_ohm_m2": 21.0, "resistivity_times_mean_free_path_along_worst_axis_1e-16_ohm_m2": 23.7}, "structure": {"cell": {"a": 7.087, "c": 4.26}, "sites": [["Ca", "3f", 0.4188, 0, 0], ["Mg", "3g", 0.7557, 0, 0.5], ["Ir", "1a", 0, 0, 0], ["Ir", "2d", "1/3", "2/3", 0.5]], "relaxed_in": "r²SCAN", "starting_structure": "a calculated one from the Alexandria database"}, "ground_state": {"method": "r²SCAN", "program": "dft", "energy_above_hull_meV_per_atom": 70, "magnetic_order": "none"}, "notes_on_the_results": {"notes": ["The plasma frequency is 2.98 eV in the ab plane and 3.28 along c, with a root mean square of 3.09. On their own k-mesh, these sums have 0.44 states per eV and atom at the Fermi level.", "The resistivity times λ is 23.7 × 10⁻¹⁶ Ω m² in the ab plane and 21.0 along c, with a harmonic mean of 22.7."]}, "run_times": {"this_property": ["r²SCAN single point with band energies (9 atoms, 324 k-points, bands at 48 k-points): 39 s on 4 vCPUs (Intel Xeon).", "r²SCAN single point with band energies, 4 runs (9 atoms, 324 k-points): from 7 s (bands at 252 k-points) to 20 s (bands at 320 k-points) on 16 vCPUs, summing to 55 s.", "BoltzTraP2, band interpolation and Boltzmann transport, 3 runs (9 atoms, 4 bands): from 3 s (48 irreducible k-points) to 3 s (252 irreducible k-points) on 4 vCPUs (AMD EPYC), summing to 9 s.", "Together these used 18 vCPU-minutes."]}}